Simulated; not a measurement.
{"formula": "HfTaFe2", "space_group": "Fm-3m", "property": "magnetic moments under pressure", "method": {"name": "r²SCAN, from cells of slightly less and more volume with the shape and atoms relaxed, at 0 K", "program": "dft", "known_error": "In our tests of r²SCAN on three strongly magnetic metals, the net moment's fall with pressure was within 12% of the measured one in two of them, but three times too small in YFe₂, and in 29 crystals whose d ln m/d ln V was 1 or more, another meta-GGA found no magnetic order in half, and typically differed by a factor of two in the rest."}, "notes": ["The values leave out spin–orbit coupling.", "The remaining notes are on the crystal's structure and ground state.", "r²SCAN puts the magnetic metals Cr, Fe and Co too low in energy beside many of their compounds, so one that has been made can seem unstable, most of all where that element is among its competing phases.", "r²SCAN can give a metal moments that are too large, or that the real one lacks, and can choose the wrong order."], "caution": "The crystal's structure or ground state is in some doubt; see the notes after the results.", "values": {"log_moment_slope_with_log_volume": 2.23, "hydrostatic_bulk_modulus_GPa": 184}, "structure": {"cell": {"a": 6.197}, "sites": [["Hf", "4a", 0, 0, 0], ["Ta", "4b", 0.5, 0.5, 0.5], ["Fe", "8c", 0.25, 0.25, 0.25]], "relaxed_in": "r²SCAN", "starting_structure": "a calculated one from the Alexandria database"}, "ground_state": {"method": "r²SCAN", "program": "dft", "energy_above_hull_meV_per_atom": 114, "magnetic_order": "antiferromagnetic"}, "notes_on_the_results": {"notes": ["With 2% less and more volume (steps of 0.02 in ln V), and the shape and atoms relaxed, in the same magnetic order, the pressure changes by +3.85 and −3.52 GPa, which is a bulk modulus of 184 GPa.", "The integral of the spin density's size, which is 0.84 μB per atom, changes by −4.36% when squeezed and by +4.55% when stretched, so d ln m/d ln V is 2.23.", "The remaining notes are on the crystal's structure and ground state.", "In its magnetic order, a distortion strains the crystal by up to 1.5%, which is averaged out in the structure that is given."]}, "run_times": {"this_property": ["r²SCAN relaxation in a fixed cell, 5 runs (8 atoms, 720 k-points, spin-polarised, 1 step): 10 to 24 s each on 16 vCPUs, summing to 88 s."]}}